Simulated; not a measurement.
{"material": "amorphous SiO₂/largely crystalline HfO₂ with an oxide layer of Be, at 3.6×10¹⁴ cations/cm²", "family": "thinner and thicker dipole layers between amorphous silica and largely crystalline hafnia", "design": {"dopant": "Be", "codopant": null, "share": 50, "cations": 4}, "added_cations_1e14_per_cm2": {"Be": 3.63}, "method": "Learned potentials made this structure. NEP89 quenched the two films, and PET-MAD relaxed them, and then, with every mass set to 25 u, melted the middle of the stack at 5000 K, held it at 3200 K for 4.5 ps, cooled it to 1400 K in 9 ps and then to 100 K, and relaxed it. r²SCAN at 500 eV (PAW, Γ point, dipole correction) then relaxed it for up to 12 steps, towards 0.12 eV/Å. Atoms tagged 0 stayed where the potentials put them, and those tagged 2 moved as one body. The undoped stacks' and crystalline oxides' values were calculated beforehand in the DFT code, with the same PAW files. A threshold shift is the vacuum step of a blank, which is the same stack with a layer of HfO₂, less this stack's. The blank's layer has as many cations as this one. What HSE06 adds to the blank is taken from a blank with eight. No cell was tested for whether bonds still join the silica to the hafnia.", "check_against_measurements": "At this dose the method failed its check. With La, Al and Y, mean shifts from the blank were 0.165 V off, where predicting no shift gives 0.166, though the three came out in the measured order. From the stack with no layer, which wasn't the check's zero, they were 0.05 V off. The measured values were interpolated or scaled from other doses, and the other elements and quantities are unchecked at this one. No measured shift was compared for Be.", "limits": "There is no silicon channel, gate metal or fixed charge, and the layer was put at the interface by hand. The potentials have no explicit long-range electrostatics. PET-MAD's energies favour large dipoles more than r²SCAN's do, so it probably exaggerates differences between layers. The slab's free faces can set its gap. The melt's height is fixed by an assumed volume for each oxide, which the added thickness mostly repeats.", "note": "This is one small glass. Its step scatters from glass to glass by 0.6 to 1.2 V, depending on the layer, so only the mean of many is a prediction. A state's shares are as the DFT code divides it among the atoms, and another division would give other shares.", "zero_of_the_shifts": "The blank only adds HfO₂ to HfO₂, which should shift nothing, yet its vacuum step lies 0.21 ± 0.05 V from that of the stack with no layer, for an unknown cause. So the zero of these shifts is unsure by about that much, and those from the blank were mostly more negative than the measured ones.", "threshold_shift_of_all_cells_V": {"mean": 0.007, "standard_error": 0.064, "cells": 128, "mean_from_the_stack_with_no_layer": 0.22}, "r2SCAN": {"vacuum_step_hafnia_less_silica_eV": -1.835, "slab_gap_eV": 4.233, "highest_filled_state_shares": {"O": 0.94, "Si": 0.02, "Hf": 0.01, "Be": 0.02}, "lowest_empty_state_shares": {"O": 0.4, "Si": 0.0, "Hf": 0.6, "Be": 0.0}, "threshold_shift_V": -0.084, "largest_force_left_eV_per_angstrom": 0.081, "dopants": {"Be": {"effective_coordination_number": 3.24, "oxygen_bond_angstrom": 1.597, "share_of_its_oxygens_on_Si": 0.5, "share_of_its_oxygens_on_Hf": 0.67}}, "Si_O_Si_bridges": 44, "oxygens_on_one_Si": 8, "O_O_bonds": 0}, "structure_from_the_learned_potentials": {"cell_angstrom": [10.5, 10.5, 27.0], "elements": "O O O O O O O O Si O Si O O O Si O Si O O Si O Si O O Si Si Si O O O Si O O O Si O Si O O O Si O O O O O O O O Si Si Si Si O Si O O O O Si O O Si O Si O Si O O O Si Si Hf O O Hf Hf O O O O Hf O O O O O Hf O Hf O O O O Hf O O Hf O Hf O Hf O O O O O O Hf O O O O Hf Hf Hf O Hf O O Hf O O O Hf O Hf O O O Hf Hf O O Hf O Hf O O O Hf O Hf O Be Be Be O Be O O O", "tags": "00101010110110110010100000011110010101010110100010100010111100111010101121212222121221211112112121121212221122221211212211212212212211211112121111111111", "positions_angstrom": [[5.346, 7.885, 5.558], [6.791, 5.822, 5.959], [9.012, 9.62, 15.511], [0.037, 2.566, 6.774], [6.431, 6.715, 12.002], [3.437, 4.273, 8.193], [8.615, 5.296, 12.283], [1.665, 0.792, 5.806], [3.746, 8.954, 11.346], [6.109, 0.661, 10.17], [1.586, 2.216, 6.568], [7.346, 5.207, 9.968], [0.02, 8.528, 10.788], [2.336, 8.826, 7.304], [7.234, 10.238, 9.461], [1.794, 3.565, 10.054], [7.77, 0.373, 6.407], [4.191, 5.452, 5.935], [6.235, 4.093, 11.934], [1.474, 7.513, 7.781], [5.218, 1.787, 12.359], [8.383, 5.905, 6.228], [7.542, 0.557, 8.002], [5.347, 9.317, 7.755], [9.937, 8.491, 6.018], [5.214, 8.133, 8.869], [2.143, 9.734, 5.943], [0.137, 3.454, 12.093], [4.899, 8.785, 12.428], [4.096, 8.151, 9.972], [9.832, 9.886, 11.39], [5.153, 6.782, 7.954], [8.458, 3.424, 8.094], [2.021, 1.898, 13.336], [2.932, 2.97, 9.008], [3.658, 0.04, 11.055], [5.375, 6.476, 6.357], [7.257, 8.754, 13.525], [8.534, 5.994, 7.853], [2.362, 8.21, 11.763], [9.028, 3.075, 6.596], [7.52, 2.55, 13.662], [9.932, 4.682, 9.758], [8.937, 9.77, 6.108], [1.015, 5.903, 11.404], [9.098, 7.178, 5.482], [3.725, 9.862, 5.502], [1.899, 6.135, 7.001], [8.588, 10.238, 10.402], [8.52, 4.809, 8.964], [6.0, 7.817, 13.106], [2.922, 4.879, 6.762], [5.168, 9.394, 6.126], [10.449, 7.977, 7.473], [8.745, 8.756, 14.104], [0.84, 8.941, 5.239], [6.681, 8.661, 9.535], [0.264, 0.748, 11.539], [9.588, 9.474, 12.938], [0.541, 1.834, 12.738], [6.382, 10.398, 5.693], [2.355, 1.893, 7.955], [1.234, 7.454, 10.861], [4.091, 2.331, 9.92], [6.081, 2.981, 13.098], [8.192, 1.866, 5.899], [4.784, 1.229, 10.903], [2.261, 3.598, 5.97], [1.68, 7.205, 9.33], [8.988, 4.465, 5.744], [0.641, 4.427, 10.771], [7.177, 5.339, 11.586], [3.698, 2.324, 21.336], [9.064, 0.511, 17.692], [2.409, 4.077, 21.706], [5.132, 7.776, 16.342], [1.032, 4.076, 20.236], [10.41, 9.326, 19.939], [7.69, 5.819, 19.745], [7.685, 9.321, 19.745], [3.852, 3.852, 17.506], [3.695, 9.324, 21.336], [6.316, 2.249, 16.305], [5.163, 5.825, 19.938], [4.849, 7.574, 21.757], [6.574, 4.16, 18.06], [2.436, 9.324, 19.753], [5.489, 4.186, 16.104], [9.067, 7.757, 17.645], [10.495, 4.022, 16.484], [5.168, 3.663, 14.26], [7.654, 7.572, 21.697], [6.546, 0.563, 18.151], [3.635, 1.734, 15.732], [1.032, 7.577, 20.238], [1.072, 9.335, 16.074], [2.404, 0.574, 21.707], [2.545, 9.345, 17.61], [1.232, 7.619, 18.091], [3.7, 5.824, 21.334], [9.14, 2.371, 16.069], [6.284, 4.075, 20.231], [3.692, 7.634, 17.857], [10.095, 7.576, 21.761], [4.851, 4.074, 21.758], [2.406, 7.577, 21.709], [1.341, 3.997, 18.064], [3.812, 0.572, 18.031], [8.943, 9.324, 21.328], [2.44, 5.828, 19.752], [10.413, 2.326, 19.94], [5.159, 9.326, 19.941], [3.906, 9.399, 16.062], [8.945, 2.325, 21.329], [5.141, 0.552, 16.525], [10.399, 0.615, 16.167], [4.846, 0.575, 21.76], [2.643, 2.248, 17.593], [7.653, 0.577, 21.693], [10.093, 0.575, 21.757], [0.137, 7.492, 16.383], [6.422, 9.447, 16.188], [7.656, 4.077, 21.706], [6.537, 7.476, 17.958], [6.276, 0.576, 20.228], [7.687, 2.333, 19.745], [7.853, 9.367, 17.584], [10.416, 5.827, 19.945], [10.098, 4.073, 21.759], [1.213, 0.615, 17.944], [1.03, 0.576, 20.236], [8.945, 5.823, 21.331], [1.279, 2.346, 15.936], [4.385, 5.866, 16.307], [6.279, 7.576, 20.227], [9.508, 4.275, 14.469], [2.827, 5.739, 17.61], [1.432, 5.829, 16.15], [10.028, 1.576, 13.98], [2.438, 2.322, 19.754], [7.939, 5.79, 17.682], [5.16, 2.326, 19.94], [7.816, 2.326, 17.664], [9.101, 3.983, 17.968], [8.835, 2.601, 14.446], [2.458, 2.018, 14.774], [9.551, 4.373, 12.948], [7.181, 5.404, 15.79], [8.673, 5.674, 14.968], [9.267, 7.265, 14.547], [5.39, 7.249, 14.453], [9.502, 5.766, 16.385]]}, "structure_after_r2SCAN": {"cell_angstrom": [10.5, 10.5, 27.0], "elements": "O O O O O O O O Si O Si O O O Si O Si O O Si O Si O O Si Si Si O O O Si O O O Si O Si O O O Si O O O O O O O O Si Si Si Si O Si O O O O Si O O Si O Si O Si O O O Si Si Hf O O Hf Hf O O O O Hf O O O O O Hf O Hf O O O O Hf O O Hf O Hf O Hf O O O O O O Hf O O O O Hf Hf Hf O Hf O O Hf O O O Hf O Hf O O O Hf Hf O O Hf O Hf O O O Hf O Hf O Be Be Be O Be O O O", "tags": "00101010110110110010100000011110010101010110100010100010111100111010101121212222121221211112112121121212221122221211212211212212212211211112121111111111", "positions_angstrom": [[5.346, 7.885, 5.558], [6.791, 5.822, 5.959], [8.689, 9.46, 15.401], [0.037, 2.566, 6.774], [6.169, 6.615, 11.844], [3.437, 4.273, 8.193], [8.361, 5.211, 12.283], [1.665, 0.792, 5.806], [3.606, 8.931, 11.259], [6.008, 0.587, 10.108], [1.586, 2.216, 6.568], [7.272, 5.116, 9.909], [-0.127, 8.403, 10.742], [2.336, 8.826, 7.304], [7.178, 10.209, 9.425], [1.763, 3.534, 10.051], [7.77, 0.373, 6.407], [4.191, 5.452, 5.935], [6.015, 3.994, 11.822], [1.474, 7.513, 7.781], [5.054, 1.641, 12.308], [8.383, 5.905, 6.228], [7.542, 0.557, 8.002], [5.347, 9.317, 7.755], [9.937, 8.491, 6.018], [5.214, 8.133, 8.869], [2.143, 9.734, 5.943], [-0.028, 3.382, 12.016], [4.722, 8.766, 12.379], [4.039, 8.134, 9.914], [9.718, 9.77, 11.353], [5.153, 6.782, 7.954], [8.458, 3.424, 8.094], [1.816, 1.839, 13.254], [2.932, 2.97, 9.008], [3.51, 0.004, 10.921], [5.375, 6.476, 6.357], [7.06, 8.612, 13.358], [8.534, 5.994, 7.853], [2.233, 8.198, 11.705], [9.028, 3.075, 6.596], [7.276, 2.458, 13.573], [9.915, 4.714, 9.762], [8.937, 9.77, 6.108], [0.964, 5.846, 11.432], [9.098, 7.178, 5.482], [3.725, 9.862, 5.502], [1.899, 6.135, 7.001], [8.498, 10.206, 10.392], [8.52, 4.809, 8.964], [5.777, 7.706, 12.976], [2.922, 4.879, 6.762], [5.168, 9.394, 6.126], [10.449, 7.977, 7.473], [8.518, 8.603, 13.986], [0.84, 8.941, 5.239], [6.67, 8.619, 9.53], [0.164, 0.619, 11.482], [9.452, 9.324, 12.894], [0.349, 1.747, 12.646], [6.382, 10.398, 5.693], [2.355, 1.893, 7.955], [1.13, 7.383, 10.835], [4.085, 2.332, 9.9], [5.852, 2.888, 12.996], [8.192, 1.866, 5.899], [4.679, 1.146, 10.826], [2.261, 3.598, 5.97], [1.63, 7.153, 9.325], [8.988, 4.465, 5.744], [0.604, 4.38, 10.769], [6.967, 5.244, 11.499], [3.302, 2.122, 21.201], [8.694, 0.329, 17.576], [2.014, 3.875, 21.571], [4.782, 7.586, 16.189], [0.637, 3.874, 20.101], [10.015, 9.124, 19.804], [7.295, 5.617, 19.61], [7.289, 9.119, 19.61], [3.489, 3.686, 17.406], [3.299, 9.122, 21.201], [5.968, 2.061, 16.174], [4.768, 5.623, 19.803], [4.453, 7.372, 21.622], [6.198, 3.973, 17.924], [2.041, 9.122, 19.618], [5.129, 4.007, 15.985], [8.7, 7.579, 17.514], [10.144, 3.838, 16.376], [4.883, 3.544, 14.123], [7.259, 7.371, 21.562], [6.164, 0.366, 18.016], [3.328, 1.603, 15.639], [0.636, 7.375, 20.103], [0.73, 9.142, 15.965], [2.008, 0.372, 21.572], [2.196, 9.147, 17.479], [0.872, 7.412, 17.971], [3.305, 5.622, 21.199], [8.813, 2.174, 15.943], [5.888, 3.874, 20.096], [3.337, 7.442, 17.719], [9.7, 7.375, 21.626], [4.455, 3.873, 21.623], [2.011, 7.375, 21.574], [0.976, 3.807, 17.952], [3.444, 0.374, 17.903], [8.548, 9.122, 21.194], [2.045, 5.626, 19.617], [10.017, 2.124, 19.805], [4.764, 9.124, 19.806], [3.553, 9.211, 15.93], [8.55, 2.123, 21.194], [4.789, 0.363, 16.395], [10.06, 0.428, 16.076], [4.451, 0.374, 21.625], [2.296, 2.071, 17.49], [7.258, 0.375, 21.558], [9.698, 0.373, 21.622], [-0.211, 7.298, 16.265], [6.077, 9.258, 16.048], [7.261, 3.876, 21.571], [6.16, 7.278, 17.814], [5.881, 0.374, 20.093], [7.291, 2.131, 19.61], [7.488, 9.182, 17.456], [10.02, 5.625, 19.81], [9.702, 3.872, 21.624], [0.843, 0.434, 17.82], [0.634, 0.374, 20.101], [8.549, 5.621, 21.196], [0.956, 2.173, 15.829], [4.003, 5.686, 16.134], [5.884, 7.374, 20.092], [9.26, 4.118, 14.377], [2.464, 5.558, 17.477], [1.074, 5.633, 16.024], [9.777, 1.473, 13.828], [2.043, 2.12, 19.619], [7.573, 5.603, 17.555], [4.765, 2.124, 19.805], [7.457, 2.132, 17.524], [8.725, 3.786, 17.841], [8.588, 2.458, 14.326], [2.154, 1.907, 14.706], [9.343, 4.271, 12.86], [6.852, 5.205, 15.661], [8.364, 5.491, 14.861], [8.987, 7.1, 14.451], [5.168, 7.098, 14.311], [9.156, 5.584, 16.297]]}, "run_times": ["melt and quench of 2 cells with the learned potential PET-MAD, 64 runs (152 atoms): 2,042 to 4,110 s each on 4 vCPUs (AMD EPYC, Intel Xeon).", "r²SCAN relaxation, 128 runs (152 atoms): 95 to 919 s each on 16 vCPUs (AMD EPYC, Intel Xeon).", "HSE06 single point, 4 runs (152 atoms): 384 to 696 s each on 16 vCPUs (AMD EPYC, Intel Xeon)."]}